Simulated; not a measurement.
{"formula": "CsAuCl3", "space_group": "I4/mmm", "property": "relaxed structure and ground state", "method": {"name": "PBEsol", "program": "dft", "in_general": "The crystal is relaxed with density functional theory in a plane-wave PAW code, using PBEsol, a GGA functional, with spin. DFT starts from a learned potential's guess (PET-MAD or PET-OMat) where that lies near the starting structure, and from the starting structure too where the guess goes far. A few collinear magnetic orders are tried wherever a moment survives, and the relaxation keeps the starting symmetry unless such an order lowers it. All this is at 0 K, for perfectly ordered crystals, without zero-point energy, spin–orbit coupling, a Hubbard U or long-range dispersion forces."}, "values": {"volume_Å3_per_atom": 29.08, "density_g_per_cm3": 4.98, "formation_energy_eV_per_atom": -1.117, "band_gap_eV": 0.54, "least_direct_gap_eV": 0.57, "magnetic_order": "none"}, "structure": {"cell": {"a": 7.327, "c": 10.835}, "sites": [["Cs", "4d", 0, 0.5, 0.25], ["Au", "2a", 0, 0, 0], ["Au", "2b", 0, 0, 0.5], ["Cl", "4e", 0, 0, 0.2119], ["Cl", "8h", 0.2746, 0.2746, 0]], "relaxed_in": "PBEsol", "starting_structure": "a measured one from the Crystallography Open Database", "before_relaxation": {"space_group": "I4/mmm", "cell": {"a": 7.49, "c": 10.87}, "sites": [["Cs", "4d", 0, 0.5, 0.25], ["Au", "2a", 0, 0, 0], ["Au", "2b", 0, 0, 0.5], ["Cl", "4e", 0, 0, 0.212], ["Cl", "8h", 0.272, 0.272, 0]]}}, "measured": ["Measured at an unlisted temperature: a = 7.490 Å and c = 10.870 Å (Elliott and Pauling, Journal of the American Chemical Society, 1938; COD 1010201). Cells that old were often given in kX units, and so may be 0.2% too short. The relaxed volume is 4.6% smaller. In the measured cell, the relaxed fractional coordinates put every atom within 0.03 Å of its measured place."], "notes_on_the_results": {"notes": ["Relaxed CsAuCl₃: space group I4/mmm, 10 atoms in the primitive cell, 29.08 Å³ per atom, 4.98 g/cm³", "Neighbours: Cs has 12 Cl (4 at 3.69 and 8 at 3.76 Å) [CsCl₁₂ cuboctahedron]. Au1 has 6 Cl (2 at 2.30 and 4 at 2.85 Å, the nearest two 180° apart). Au2 has 6 Cl (4 at 2.34 and 2 at 3.12 Å) [AuCl₄ square]. Cl1 has 2 Au at 2.30 and 3.12 Å (180° apart) and 4 Cs at 3.69 Å. Cl2 has 2 Au at 2.34 and 2.85 Å (180° apart) and 4 Cs at 3.76 Å.", "Formation energy: −1.117 eV per atom, from bcc Cs (space group Im-3m), fcc Au (space group Fm-3m) and Cl₂ molecules.", "Magnetism: no moments survive from a start with parallel spins.", "Band gap (PBEsol): 0.54 eV, indirect, from a point near k = (0.4, 0, 0) to a point near k = (0.5, 0, 0). At their nearest, the two edges' k-points lie 0.09 Å⁻¹ apart. The least direct gap is 0.57 eV, at a point near k = (0.47, 0, 0). Here k is in the reciprocal axes of the conventional cell."]}, "run_times": {"this_calculation": ["PBEsol single point, 3 runs (10 atoms): from 8 s (3×3×3 k-mesh, spin-polarised) to 9 s (5×5×5 k-mesh) on 4 vCPUs (Intel Xeon), summing to 26 s.", "PBEsol relaxation (10 atoms, 75 k-points, 6 steps): 13 s on 4 vCPUs (Intel Xeon).", "PBEsol single point with band energies, 2 runs (10 atoms, 75 k-points): 9 s (bands at 24 k-points) and 15 s (bands at 62 k-points) on 4 vCPUs (Intel Xeon).", "Together these used 4.2 vCPU-minutes."]}}